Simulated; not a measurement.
{"formula": "SrBeTh2N4", "space_group": "Cmcm", "property": "effective masses", "method": {"name": "r²SCAN without spin–orbit coupling or phonons, as the bare bands' conductivity masses, averaged over each edge's carriers at 300 K", "program": "The DFT code and BoltzTraP2 26.3.1", "known_error": "We have no test on the bands of thorium, whose masses depend strongly on the functional."}, "notes": ["A carrier's mass is the harmonic mean over directions.", "The distance to the next band is the least at one k-point, among the states within 0.1 eV of the edge.", "In reality an actinide's 5f bands are much changed by spin–orbit coupling and by correlation, which are left out, so the figures for any edge that is made of them are only a rough guide.", "Coordinates of k are in the reciprocal axes of the conventional cell.", "The remaining notes are on the crystal's structure and ground state.", "The gap in r²SCAN is typically 20 to 30% too narrow, by our tests.", "With spin–orbit coupling a gap in r²SCAN is usually too narrow, so it needn't be nearer the real one than the gap without."], "values": {"electron_mass_mₑ": 0.63, "electron_masses_by_direction_mₑ": {"along a": 0.45, "along b": 0.65, "along c": 1.0}, "electron_density_of_states_mass_mₑ": 0.65, "effective_density_of_conduction_states_at_300_K_per_cm3": 1.3e+19, "conduction_bottom_at": "zone-boundary point k = (0, 1, 0)", "distance_to_the_next_conduction_band_eV": 0.43, "hole_mass_mₑ": 1.4, "hole_masses_by_direction_mₑ": {"along a": 0.78, "along b": 1.5, "along c": 5.8}, "hole_density_of_states_mass_mₑ": 3.6, "effective_density_of_valence_states_at_300_K_per_cm3": 1.7e+20, "valence_top_at": "zone-boundary point k = (0.5, 0.5, 0)", "distance_to_the_next_valence_band_eV": 0.0}, "structure": {"cell": {"a": 3.695, "b": 12.081, "c": 11.551}, "sites": [["Sr", "4c", 0, 0.0894, 0.25], ["Be", "4c", 0, 0.8015, 0.25], ["Th", "8f", 0, 0.3683, 0.0596], ["N", "4a", 0, 0, 0], ["N", "4c", 0, 0.424, 0.25], ["N", "8f", 0, 0.2542, 0.6214]], "relaxed_in": "r²SCAN", "starting_structure": "a calculated one from the Alexandria database"}, "ground_state": {"method": "r²SCAN", "program": "dft", "energy_above_hull_meV_per_atom": 56, "magnetic_order": "none"}, "run_times": {"this_property": ["r²SCAN single point with band energies, 5 runs (16 atoms, 48 k-points): from 9 s (bands at 50 k-points) to 29 s (bands at 320 k-points) on 16 vCPUs (Intel Xeon), summing to 1.8 min.", "r²SCAN single point with band energies (16 atoms, 48 k-points, bands at 23 k-points): 23 s on 4 vCPUs (Intel Xeon).", "BoltzTraP2, band interpolation and Boltzmann transport (16 atoms, 8 bands, 497 irreducible k-points): 15 s on 4 vCPUs (AMD EPYC).", "Together these used 31 vCPU-minutes."]}}